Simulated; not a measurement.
{"material": "amorphous SiO₂/largely crystalline HfO₂ with an oxide layer of 75% La and 25% Sn", "family": "dipole layers between amorphous silica and largely crystalline hafnia", "design": {"dopant": "Sn", "codopant": "La", "share": 75}, "added_cations_1e14_per_cm2": {"La": 5.44, "Sn": 1.81}, "method": "Learned potentials made this structure. NEP89 quenched the two films, and PET-MAD relaxed them, and then, with every mass set to 25 u, melted the middle of the stack at 5000 K, held it at 3200 K for 4.5 ps, cooled it to 1400 K in 9 ps and then to 100 K, and relaxed it. r²SCAN at 500 eV (PAW, Γ point, dipole correction) then relaxed it for up to 12 steps, towards 0.12 eV/Å. Atoms tagged 0 stayed where the potentials put them, and those tagged 2 moved as one body. The undoped stacks' and crystalline oxides' values were calculated beforehand in the DFT code, with the same PAW files. A threshold shift is the vacuum step of a blank, which is the same stack with a layer of HfO₂, less this stack's.", "check_against_measurements": "This method missed its check: for six elements, differences between mean shifts were 0.32 V off, where 0.25 was allowed and predicting no change gives 0.44. That supports a large change's direction, and not its size. The other quantities are unchecked. No measured shift was compared for Sn.", "limits": "There is no silicon channel, gate metal or fixed charge, and the layer was put at the interface by hand. The potentials have no explicit long-range electrostatics. PET-MAD's energies favour large dipoles more than r²SCAN's do, so it probably exaggerates differences between layers. The slab's free faces can set its gap. The melt's height is fixed by an assumed volume for each oxide, which the added thickness mostly repeats.", "note": "This is one small glass. Its step scatters from glass to glass by 0.6 to 1.2 V, depending on the layer, so only the mean of many is a prediction. A state's shares are as the DFT code divides it among the atoms, and another division would give other shares.", "zero_of_the_shifts": "The blank only adds HfO₂ to HfO₂, which should shift nothing, yet its vacuum step lies 0.26 ± 0.05 V from that of the stack with no layer, for an unknown cause. So the zero of these shifts is unsure by about that much, and those from the blank were mostly more negative than the measured ones.", "threshold_shift_of_all_cells_V": {"mean": -0.511, "standard_error": 0.065, "cells": 123, "mean_from_the_stack_with_no_layer": -0.237}, "left_out_of_the_mean_because": "the gap was under 0.2 eV", "r2SCAN": {"vacuum_step_hafnia_less_silica_eV": -0.884, "slab_gap_eV": 0.015, "highest_filled_state_shares": {"O": 0.7, "Si": 0.01, "Hf": 0.02, "La": 0.01, "Sn": 0.26}, "lowest_empty_state_shares": {"O": 0.83, "Si": 0.01, "Hf": 0.02, "La": 0.01, "Sn": 0.13}, "threshold_shift_V": -0.743, "largest_force_left_eV_per_angstrom": 0.109, "dopants": {"La": {"effective_coordination_number": 5.32, "oxygen_bond_angstrom": 2.418, "share_of_its_oxygens_on_Si": 0.32, "share_of_its_oxygens_on_Hf": 0.75}, "Sn": {"effective_coordination_number": 4.33, "oxygen_bond_angstrom": 2.065, "share_of_its_oxygens_on_Si": 0.33, "share_of_its_oxygens_on_Hf": 0.67}}, "Si_O_Si_bridges": 43, "oxygens_on_one_Si": 10, "O_O_bonds": 0}, "structure_from_the_learned_potentials": {"cell_angstrom": [10.5, 10.5, 30.0], "elements": "O O O Si O Si Si Si O O O O O O Si O Si Si O O O O O O Si O Si O O Si Si Si O Si O O O Si Si O O O O O O O O Si O O O Si O Si O O O O O O Si O Si O Si O Si O Si O Si O O O O O O O Hf O O O O O O Hf Hf Hf O Hf O Hf O O Hf O O O O O O O O O O Hf O O Hf O O O O Hf O Hf Hf O O O O Hf O Hf O O Hf O O O Hf Hf O O Hf Hf Hf Hf O Hf Hf O O Hf O La O La O O O Sn La Sn O O O O O La O O O La La", "tags": "101000111111111001111000110001010101111100111011101011100000001001110000112112112122122211111222121211211222112211112222212112211111212222212221111111111111111111111", "positions_angstrom": [[4.813, 7.746, 11.53], [4.009, 0.845, 5.969], [1.143, 7.594, 12.626], [4.506, 9.771, 6.084], [3.148, 3.468, 6.436], [2.521, 4.906, 7.033], [3.196, 4.984, 10.006], [9.272, 2.935, 9.478], [3.113, 0.073, 9.874], [9.825, 6.346, 11.3], [7.848, 0.616, 11.922], [7.136, 7.232, 14.973], [2.064, 5.933, 10.694], [8.172, 8.039, 12.624], [6.445, 3.723, 14.211], [4.399, 2.02, 8.329], [7.486, 9.611, 6.275], [4.539, 0.899, 9.575], [1.27, 8.778, 15.043], [4.524, 1.506, 11.114], [7.916, 9.754, 14.554], [7.993, 0.663, 6.134], [10.472, 0.589, 6.518], [8.596, 8.468, 5.861], [4.317, 8.529, 12.862], [7.141, 6.467, 10.883], [9.773, 7.464, 6.417], [3.448, 8.718, 5.373], [9.188, 4.302, 8.546], [3.182, 0.58, 11.447], [3.411, 1.947, 7.032], [8.487, 7.306, 11.221], [0.634, 7.739, 5.527], [1.401, 2.934, 11.248], [2.069, 1.305, 7.69], [3.391, 7.595, 13.863], [1.168, 6.173, 14.765], [7.263, 8.414, 13.929], [0.894, 6.896, 11.216], [8.232, 2.993, 10.693], [2.666, 6.396, 6.325], [0.243, 10.16, 8.914], [8.86, 8.486, 10.146], [1.902, 1.473, 11.857], [2.704, 3.512, 10.419], [9.349, 5.873, 6.344], [5.732, 10.263, 9.658], [1.716, 7.57, 14.125], [0.949, 8.116, 10.179], [8.902, 1.745, 8.412], [6.087, 2.511, 15.249], [9.834, 4.478, 7.058], [4.689, 5.385, 10.506], [7.914, 2.213, 12.113], [0.255, 2.703, 10.097], [1.863, 9.152, 7.213], [10.144, 7.732, 7.994], [6.03, 9.548, 5.502], [9.42, 3.087, 6.252], [0.948, 4.583, 7.207], [9.185, 1.55, 6.812], [3.348, 5.159, 8.39], [5.575, 6.727, 10.521], [7.209, 9.273, 7.838], [2.166, 7.961, 6.098], [6.687, 3.044, 12.733], [10.244, 8.678, 9.293], [9.178, 2.287, 13.201], [1.078, 0.036, 7.574], [4.611, 9.432, 7.682], [5.838, 8.989, 8.636], [5.655, 7.423, 9.025], [0.914, 5.863, 18.939], [0.383, 4.291, 20.957], [1.721, 4.323, 24.575], [5.686, 8.907, 13.643], [2.606, 7.397, 17.118], [4.16, 0.814, 24.625], [7.182, 2.486, 20.535], [6.423, 4.377, 21.025], [1.756, 2.576, 22.618], [2.572, 4.586, 16.545], [1.72, 0.823, 24.571], [6.972, 7.817, 24.576], [0.672, 0.723, 20.898], [5.597, 4.317, 23.102], [0.349, 4.32, 23.099], [8.266, 6.066, 24.199], [3.159, 7.569, 20.16], [4.551, 0.893, 19.364], [8.516, 9.185, 18.748], [4.746, 8.045, 18.892], [3.01, 4.247, 20.613], [4.162, 4.316, 24.626], [5.597, 0.815, 23.103], [9.41, 0.819, 24.627], [5.81, 7.916, 20.939], [1.758, 9.568, 22.617], [10.005, 7.292, 17.243], [9.413, 4.318, 24.625], [3.075, 2.194, 18.819], [4.96, 1.395, 17.284], [9.729, 2.571, 22.809], [5.782, 2.547, 19.191], [0.75, 9.289, 18.78], [8.264, 9.566, 24.201], [9.734, 9.571, 22.812], [4.481, 2.566, 22.812], [7.337, 9.577, 20.446], [3.297, 9.753, 18.698], [7.007, 6.068, 22.616], [9.732, 6.068, 22.806], [7.884, 4.449, 14.665], [6.559, 2.687, 17.271], [5.996, 6.468, 18.848], [1.151, 6.039, 16.858], [8.263, 2.568, 24.202], [4.482, 9.565, 22.809], [7.008, 9.562, 22.618], [6.972, 4.32, 24.572], [1.722, 7.816, 24.569], [2.085, 9.455, 16.792], [1.758, 6.064, 22.613], [9.856, 7.782, 19.251], [0.652, 7.821, 20.958], [4.482, 6.066, 22.809], [0.346, 0.821, 23.102], [5.881, 0.814, 21.026], [3.527, 10.341, 15.863], [5.879, 9.745, 18.974], [1.935, 9.583, 20.414], [1.912, 2.495, 20.436], [9.414, 7.816, 24.622], [8.364, 0.812, 20.407], [0.349, 7.817, 23.097], [5.6, 7.815, 23.102], [3.013, 6.065, 24.198], [3.012, 2.567, 24.2], [4.162, 7.815, 24.626], [2.078, 5.926, 20.586], [3.014, 9.564, 24.2], [7.006, 2.566, 22.619], [6.969, 0.816, 24.572], [7.059, 6.242, 20.489], [5.244, 4.793, 14.141], [10.072, 4.171, 14.224], [8.289, 3.151, 18.902], [2.82, 2.211, 16.619], [3.456, 9.855, 12.478], [1.048, 0.696, 16.756], [7.754, 1.107, 17.034], [9.41, 0.054, 13.194], [4.476, 5.976, 15.867], [9.978, 4.293, 18.992], [0.929, 3.869, 12.44], [6.184, 4.641, 16.928], [3.166, 0.74, 20.848], [10.018, 4.594, 16.856], [8.397, 7.833, 20.817], [9.668, 0.766, 18.281], [0.602, 2.686, 18.844], [8.725, 5.877, 19.258], [5.218, 8.048, 16.927], [7.906, 6.123, 16.795], [5.913, 10.127, 16.143]]}, "structure_after_r2SCAN": {"cell_angstrom": [10.5, 10.5, 30.0], "elements": "O O O Si O Si Si Si O O O O O O Si O Si Si O O O O O O Si O Si O O Si Si Si O Si O O O Si Si O O O O O O O O Si O O O Si O Si O O O O O O Si O Si O Si O Si O Si O Si O O O O O O O Hf O O O O O O Hf Hf Hf O Hf O Hf O O Hf O O O O O O O O O O Hf O O Hf O O O O Hf O Hf Hf O O O O Hf O Hf O O Hf O O O Hf Hf O O Hf Hf Hf Hf O Hf Hf O O Hf O La O La O O O Sn La Sn O O O O O La O O O La La", "tags": "101000111111111001111000110001010101111100111011101011100000001001110000112112112122122211111222121211211222112211112222212112211111212222212221111111111111111111111", "positions_angstrom": [[4.972, 7.772, 11.554], [4.009, 0.845, 5.969], [1.295, 7.743, 12.621], [4.506, 9.771, 6.084], [3.148, 3.468, 6.436], [2.521, 4.906, 7.033], [3.258, 5.003, 10.011], [9.325, 2.934, 9.456], [3.164, 0.068, 9.892], [9.953, 6.377, 11.36], [7.904, 0.644, 11.92], [7.29, 7.327, 15.076], [2.175, 5.96, 10.768], [8.274, 8.007, 12.65], [6.804, 3.836, 14.265], [4.399, 2.02, 8.329], [7.486, 9.611, 6.275], [4.573, 0.905, 9.559], [1.584, 9.049, 14.994], [4.58, 1.546, 11.088], [8.161, 9.775, 14.517], [7.993, 0.663, 6.134], [10.472, 0.589, 6.518], [8.596, 8.468, 5.861], [4.489, 8.591, 12.861], [7.235, 6.464, 10.862], [9.773, 7.464, 6.417], [3.448, 8.718, 5.373], [9.188, 4.302, 8.546], [3.264, 0.603, 11.447], [3.411, 1.947, 7.032], [8.585, 7.282, 11.234], [0.634, 7.739, 5.527], [1.472, 2.935, 11.223], [2.069, 1.305, 7.69], [3.574, 7.654, 13.867], [1.301, 6.385, 14.799], [7.407, 8.427, 13.95], [1.013, 6.955, 11.247], [8.315, 3.005, 10.701], [2.666, 6.396, 6.325], [0.243, 10.16, 8.914], [8.938, 8.488, 10.19], [1.958, 1.47, 11.851], [2.762, 3.525, 10.404], [9.349, 5.873, 6.344], [5.762, 10.268, 9.654], [1.902, 7.746, 14.12], [1.03, 8.101, 10.13], [8.902, 1.745, 8.412], [6.594, 2.628, 15.349], [9.834, 4.478, 7.058], [4.762, 5.392, 10.503], [8.045, 2.255, 12.114], [0.308, 2.714, 10.089], [1.863, 9.152, 7.213], [10.144, 7.732, 7.994], [6.03, 9.548, 5.502], [9.42, 3.087, 6.252], [0.948, 4.583, 7.207], [9.185, 1.55, 6.812], [3.348, 5.159, 8.39], [5.66, 6.728, 10.514], [7.209, 9.273, 7.838], [2.166, 7.961, 6.098], [6.87, 3.094, 12.799], [10.293, 8.666, 9.29], [9.333, 2.221, 13.216], [1.078, 0.036, 7.574], [4.611, 9.432, 7.682], [5.838, 8.989, 8.636], [5.655, 7.423, 9.025], [1.503, 6.134, 18.981], [1.027, 4.564, 21.029], [2.373, 4.605, 24.682], [5.861, 8.962, 13.664], [2.974, 7.636, 16.906], [4.812, 1.096, 24.732], [7.757, 2.793, 20.645], [7.046, 4.668, 21.096], [2.408, 2.858, 22.725], [3.0, 4.823, 16.517], [2.372, 1.105, 24.678], [7.625, 8.099, 24.682], [1.33, 0.998, 20.931], [6.25, 4.599, 23.208], [1.002, 4.601, 23.206], [8.918, 6.348, 24.306], [3.778, 7.811, 20.206], [5.136, 1.148, 19.458], [9.152, 9.517, 18.896], [5.414, 8.343, 19.058], [3.636, 4.563, 20.663], [4.815, 4.598, 24.732], [6.25, 1.097, 23.209], [10.063, 1.101, 24.734], [6.448, 8.199, 21.026], [2.41, 9.849, 22.724], [10.477, 7.558, 17.344], [10.066, 4.6, 24.732], [3.659, 2.442, 18.928], [5.505, 1.645, 17.381], [10.381, 2.852, 22.916], [6.369, 2.8, 19.278], [1.38, 9.533, 18.819], [8.916, 9.848, 24.308], [10.386, 9.853, 22.918], [5.133, 2.848, 22.919], [7.961, 9.865, 20.574], [3.919, 9.99, 18.811], [7.66, 6.35, 22.723], [10.384, 6.35, 22.913], [8.263, 4.572, 14.546], [7.107, 2.941, 17.374], [6.782, 6.83, 18.889], [1.568, 6.236, 16.877], [8.915, 2.85, 24.309], [5.135, 9.847, 22.916], [7.661, 9.844, 22.725], [7.625, 4.602, 24.679], [2.374, 8.098, 24.676], [2.487, 9.661, 16.768], [2.411, 6.346, 22.72], [10.463, 8.066, 19.35], [1.299, 8.099, 21.028], [5.135, 6.347, 22.916], [0.999, 1.103, 23.209], [6.49, 1.085, 21.113], [3.966, 10.573, 15.938], [6.52, 10.04, 19.053], [2.575, 9.783, 20.468], [2.525, 2.852, 20.53], [10.066, 8.098, 24.728], [8.987, 1.119, 20.58], [1.002, 8.099, 23.204], [6.253, 8.097, 23.209], [3.666, 6.347, 24.304], [3.665, 2.849, 24.307], [4.815, 8.097, 24.732], [2.651, 6.208, 20.672], [3.666, 9.846, 24.306], [7.658, 2.848, 22.726], [7.622, 1.098, 24.679], [7.716, 6.531, 20.622], [5.555, 4.839, 14.259], [10.418, 4.187, 14.348], [8.881, 3.402, 19.012], [3.315, 2.458, 16.708], [3.619, 9.91, 12.496], [1.524, 0.959, 16.804], [8.356, 1.423, 17.042], [9.449, 0.111, 13.125], [4.909, 6.252, 15.919], [10.553, 4.558, 19.086], [1.042, 3.86, 12.449], [6.707, 4.86, 16.954], [3.761, 1.007, 20.981], [10.425, 4.824, 16.951], [9.04, 8.128, 20.931], [10.246, 1.074, 18.405], [1.224, 2.996, 18.909], [9.354, 6.138, 19.422], [5.625, 8.295, 17.072], [8.367, 6.458, 16.982], [6.3, 10.369, 16.212]]}, "run_times": ["melt and quench of 2 cells with the learned potential PET-MAD, 64 runs (165 atoms): 2,073 to 5,273 s each on 4 vCPUs (AMD EPYC, Intel Xeon).", "r²SCAN relaxation, 128 runs (165 atoms): 131 to 2,076 s each on 16 vCPUs (AMD EPYC, Intel Xeon).", "HSE06 single point, 4 runs (165 atoms): 405 to 463 s each on 16 vCPUs (AMD EPYC)."]}